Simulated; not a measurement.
{"formula": "AlSiP3", "space_group": "Pnma", "property": "vacancy", "of": {"defect": "Si vacancy", "ends_as": "P on Si's site beside a vacancy of P", "charge": 0}, "method": {"name": "r²SCAN supercell, relaxed in a fixed cell", "program": "dft", "known_error": "In 25 pure metals the vacancy's energy was 0.3 eV from the measured one on average and up to 1.1 eV off, and five vacancies other than O's in compounds with a gap were 0.2 to 1.1 eV too low; no alloy or metallic compound was checked, and of magnetic compounds only two oxides, whose O vacancies were 0.3 and 0.9 eV too high."}, "notes": ["It is in a supercell of 80 atoms that repeats every 11.8 Å.", "In the compound the chemical potential of Si is at most its element's, and wherever it is lower, the vacancy costs less by as much.", "Only the neutral defect was calculated, though in a crystal with a gap a charged one may cost less."], "caution": "Some of these results are doubtful; see the notes after them.", "structure": {"cell": {"a": 5.886, "b": 9.886, "c": 6.114}, "sites": [["Al", "4a", 0, 0, 0], ["Si", "4c", 0.0001, 0.25, 0.4378], ["P", "4c", 0.1136, 0.25, 0.0878], ["P", "8d", 0.1101, 0.0588, 0.6068]], "relaxed_in": "r²SCAN", "starting_structure": "a measured one from the Crystallography Open Database"}, "values": {"formation_energy_with_its_atom_put_in_its_element_eV": 2.34, "element_as": "Si (space group Fd-3m)", "change_of_net_moment_muB": 0.0}, "ground_state": {"method": "r²SCAN", "program": "dft", "energy_above_hull_meV_per_atom": 12, "magnetic_order": "none"}, "notes_on_the_results": {"notes": ["With no atom moved, it would take 4.15 eV in a run without spin, and perhaps far less with spin. In the unrelaxed cell, electrons or holes crowd the bands, for which our own rough estimate has taken 0.68 eV off. Without such corrections, relaxing gains 2.50 eV.", "Relaxing moves the nearest atoms: 4 P by 0.01 to 2.04 Å inwards. One P atom moves into the empty site and leaves its own, so the defect is an antisite beside a vacancy of P. The distances that shorten by 0.4 Å or more, to under 3.6 Å, are 3 P–P from 3.72 to 2.26 Å and 1 P–P from 5.27 to 3.33 Å.", "The crystal's gap in r²SCAN is 0.52 eV, and the vacancy leaves no level deep in it, and no free electrons or holes.", "A learned potential (PET-OMat) gave DFT its first guess. It also pushed the atoms around this vacancy to look for other minima, and the lowest that it reached in that way led DFT to the form that counts. Such a search can miss a still lower one. Six further starting structures for DFT had a new bond or two between the vacancy's anions. Those gave no clearly lower form. Also relaxed: the same site from the undistorted crystal, 1.77 eV higher (its largest move is P's 0.59 Å and its shortest new contact is P–P at 2.59 Å).", "The remaining notes are on the crystal's structure and ground state.", "At its size, the gap in r²SCAN is typically 20 to 40% too narrow, by our tests, and can be under half the real one."]}, "run_times": {"this_property": ["The learned potential PET-OMat, relaxations of a supercell with a vacancy (79 atoms, 1 defect position): 35 s on 16 vCPUs (Intel Xeon).", "r²SCAN relaxation in a fixed cell, 13 runs (8 k-points): from 32 s (79 atoms, 9 steps) to 82 s (79 atoms, 16 steps) on 16 vCPUs (AMD EPYC), summing to 13 min.", "r²SCAN single point, 18 runs (79 atoms): from 24 s (8 k-points) to 71 s (32 k-points) on 16 vCPUs, summing to 12 min.", "r²SCAN single point, 2 runs (20 atoms): 11 s (32 k-points) and 12 s (128 k-points) on 4 vCPUs (AMD EPYC).", "Together these used 6.8 vCPU-hours.", "Its runs, timed or not, include those on the perfect crystal, but not any shared ones behind its element's energy."]}}